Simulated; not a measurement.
{"formula": "Mg2InWO6", "space_group": "P1", "property": "magnetic ordering temperature, exchange couplings and magnons", "method": {"name": "r²SCAN+U (U = 3 eV on W) fit to collinear orders' energies, with a classical Monte Carlo", "program": "The DFT code and UppASD 6.0.2", "known_error": "On oxides and fluorides with a U it was mostly too low, and came within a quarter of the measured ordering temperature for 7 of 9 in our first test but only 1 of 11 in a second, where it gave 0.1 to 2 times the measured one, and it was far too high for a ferromagnetic iodide."}, "notes": ["The couplings are from the energies of collinear orders, with the relaxed crystal held. 20 runs were made, in cells of up to 40 atoms. The k-meshes have 24 to 60 points.", "The Curie–Weiss temperature is much rougher than an ordering temperature, and can have the wrong sign where couplings compete.", "A coupling's neighbours are the number of such pairs that an atom of its first site has, on average.", "With the same couplings, quantum spins S would have mean-field and Curie–Weiss temperatures (S + 1)/S times as large as these classical ones.", "With a U the couplings and magnons may still be too strong. Classical spins order too low, which can hide that in the temperature.", "The values leave out spin–orbit coupling.", "The remaining notes are on the crystal's structure and ground state.", "The gap in r²SCAN+U may be too narrow, but a U on Mo or W can also open a gap in a crystal that is really a metal.", "The magnetic orders were compared without spin–orbit coupling, which is strong on W, and can change which is lowest.", "r²SCAN+U can choose the wrong magnetic order, or give one to a crystal that really has none.", "A U can give moments to a compound with one d electron that really has none, as it does the metal SrVO₃, and VO₂, whose ions really pair."], "caution": "The crystal's structure or ground state is in some doubt; see the notes after the results.", "values": {"curie_temperature_K": 8.3, "mean_field_temperature_K": 11, "curie_weiss_temperature_K": 11, "model_keeps_the_order": true, "magnon_bandwidth_meV": 8.6, "spin_wave_stiffness_meV_Å2": 24, "exchange_stiffness_pJ_per_m": 0.09, "mean_spins_with_what_they_induce_μB": {"W": 1.0}, "chief_couplings": [{"pair": "W–W", "distance_Å": 5.2, "neighbours": 2, "J_meV": 0.16}, {"pair": "W–W", "distance_Å": 5.23, "neighbours": 2, "J_meV": 0.03}, {"pair": "W–W", "distance_Å": 5.29, "neighbours": 2, "J_meV": 0.24}, {"pair": "W–W", "distance_Å": 5.59, "neighbours": 2, "J_meV": 0.59}, {"pair": "W–W", "distance_Å": 5.59, "neighbours": 2, "J_meV": 0.28}, {"pair": "W–W", "distance_Å": 5.59, "neighbours": 2, "J_meV": 0.14}]}, "structure": {"cell": {"a": 5.197, "b": 5.23, "c": 5.577, "alpha": 62.21, "beta": 62.53, "gamma": 60.97}, "sites": [["Mg", "1a", 0, 0, 0], ["Mg", "1a", 0.5013, 0.4847, 0.5068], ["In", "1a", 0.2922, 0.2778, 0.1439], ["W", "1a", 0.7945, 0.7934, 0.6183], ["O", "1a", 0.0532, 0.706, 0.8118], ["O", "1a", 0.1832, 0.5998, 0.3284], ["O", "1a", 0.4066, 0.0739, 0.8097], ["O", "1a", 0.6056, 0.8716, 0.3378], ["O", "1a", 0.6928, 0.4071, 0.8166], ["O", "1a", 0.8797, 0.1851, 0.3257]], "relaxed_in": "r²SCAN+U (U = 3 eV on W)", "starting_structure": "a calculated one from the Alexandria database"}, "ground_state": {"method": "r²SCAN+U", "program": "dft", "energy_above_hull_meV_per_atom": 60, "magnetic_order": "ferromagnetic"}, "notes_on_the_results": {"notes": ["They are fitted to E = −Σ J e·e over pairs of unit vectors, so a positive J favours parallel spins. There are 7 couplings, out to 7.6 Å, which take in those of longer bonds. Of the couplings, 1 is too small to tell from none, and taken as none. The fit misses the energies by 0.02 meV per spin, where those energies span 2.1 meV per spin.", "All of one atom's couplings add up to: W +2.88 meV.", "In the model this order is stable against every small turn, so no spiral, canting or other order lies lower.", "The magnons are from linear spin-wave theory without anisotropy. Their stiffness is the geometric mean of three principal values that run from 11 to 50 meV Å².", "The remaining notes are on the crystal's structure and ground state.", "The lowest calculated mixture of competing phases rests on the fitted energy of W, with which that metal's compounds are usually off by 0.1 eV for each of its atoms, and seldom by over 0.3. Alloys and other metal-rich compounds of W are left out in r²SCAN+U, and one of them might lower the mixture."]}, "run_times": {"this_property": ["r²SCAN+U single point, 20 runs (spin-polarised): from 10 s (20 atoms, 48 k-points) to 31 s (40 atoms, 24 k-points) on 16 vCPUs (AMD EPYC), summing to 5.7 min.", "UppASD, classical Heisenberg Monte Carlo temperature scan with the model's ground state and spin waves (1 spin and 6 couplings per cell, supercells of some thousands of spins): 17 s on 16 vCPUs (Intel Xeon).", "Together these used 96 vCPU-minutes."]}}